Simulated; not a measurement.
{"series": "The Y adatom on Al2Y (C15)", "what_changes": "the face", "about": "These values are gathered from the members' own records, and the series may have further members that aren't given here. A pair of members is compared in the methods that have both. The methods disagree on it if two put it in opposite orders, each by more than any stated margin, and it's otherwise too close to tell if one is within that margin. Signs are counted likewise. A percentage is null where the mean size is within the margin. Agreement between methods doesn't show that they're right.", "quantities": [{"quantity": "its migration barrier in the easiest direction, in eV", "methods_and_checks": ["Plane-wave DFT, on the structures of each member's meta-GGA, which began from a learned potential's search. PBEsol and RPBE are single points. A migration barrier is the highest saddle of the lowest route found on which the defect advances without end, over the lowest form that has the same atoms, which needn't lie on that route. The faces are bare and relaxed, and are ideal cuts unless a note says otherwise. A plane's energy here is the mean of an ideal cut's two sides, so a single face of another plane can be lower. This method missed its lab check. The main method differed from 11 measured barriers of a metal's own adatom, on faces of Al, Cu, Ir, Rh and W, by 22% on average (9 too high), and gave no value for 1 more. Our limit for passing is 20%. Vacancies, formation energies and compounds' faces are unchecked."], "members": [{"member": "(100)"}, {"member": "(110)"}, {"member": "(111)"}]}, {"quantity": "its activation energy in the easiest direction, with its effective formation from the bulk at the exact composition, in eV", "methods_and_checks": ["Plane-wave DFT, on the structures of each member's meta-GGA, which began from a learned potential's search. PBEsol and RPBE are single points. A migration barrier is the highest saddle of the lowest route found on which the defect advances without end, over the lowest form that has the same atoms, which needn't lie on that route. The faces are bare and relaxed, and are ideal cuts unless a note says otherwise. A plane's energy here is the mean of an ideal cut's two sides, so a single face of another plane can be lower. This method missed its lab check. The main method differed from 11 measured barriers of a metal's own adatom, on faces of Al, Cu, Ir, Rh and W, by 22% on average (9 too high), and gave no value for 1 more. Our limit for passing is 20%. Vacancies, formation energies and compounds' faces are unchecked."], "members": [{"member": "(100)"}, {"member": "(110)"}, {"member": "(111)"}]}]}